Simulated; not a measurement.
{"formula": "GaF3", "space_group": "R-3c", "property": "relaxed structure and ground state", "method": {"name": "PBE0", "program": "dft", "in_general": "The crystal is relaxed with density functional theory in a plane-wave PAW code, using PBE0, a hybrid functional with a quarter of exact exchange, with spin. DFT starts from a learned potential's guess (PET-MAD or PET-OMat) where that lies near the starting structure, and from the starting structure too where the guess goes far. A few collinear magnetic orders are tried wherever a moment survives, and the relaxation keeps the starting symmetry unless such an order lowers it. All this is at 0 K, for perfectly ordered crystals, without zero-point energy, spin–orbit coupling, a Hubbard U or long-range dispersion forces. Here r²SCAN relaxes each crystal first and searches its magnetic orders. PBE0 then relaxes it again on a coarser k-mesh, and its energy is corrected to the usual mesh by the change that r²SCAN shows between the two. In HSE06, where we tested it, that leaves an error of about 2 meV per atom in an insulator, and up to 20 in a metal. Where both functionals give a crystal no moments and a gap of over 0.15 eV, and r²SCAN shows that the coarser mesh displaces its structure, that is corrected in the same way."}, "structure": {"cell": {"a": 5.081, "c": 13.089}, "sites": [["Ga", "6b", 0, 0, 0], ["F", "18e", 0.4041, 0, 0.25]], "relaxed_in": "PBE0", "starting_structure": "a measured one from the Crystallography Open Database", "before_relaxation": {"space_group": "R-3c", "cell": {"a": 5.012, "c": 12.99}, "sites": [["Ga", "6b", 0, 0, 0], ["F", "18e", 0.3924, 0, 0.25]]}}, "values": {"volume_Å3_per_atom": 12.19, "density_g_per_cm3": 4.31, "formation_energy_eV_per_atom": -2.794, "band_gap_eV": 8.29, "least_direct_gap_eV": 8.29, "magnetic_order": "none"}, "measured": ["Measured at an unlisted temperature: a = 5.012 Å and c = 12.990 Å (Zeitschrift für Kristallographie - New Crystal Structures 216, 18, 2001; COD 8100893). The relaxed volume is 3.6% larger. In the measured cell, the relaxed fractional coordinates put every atom within 0.06 Å of its measured place."], "notes_on_the_results": {"notes": ["Relaxed GaF₃: space group R-3c, 8 atoms in the primitive cell, 12.19 Å³ per atom, 4.31 g/cm³", "Neighbours: Ga has 6 F at 1.89 Å [GaF₆ octahedron]. F has 2 Ga at 1.89 Å (150° apart). The shortest Ga–Ga distance is 3.66 Å.", "Formation energy: −2.794 eV per atom, from α-Ga (space group Cmce) and F₂ molecules.", "Magnetism: no moments.", "r²SCAN had relaxed the crystal to 11.53 Å³ per atom.", "Band gap (PBE0): 8.29 eV, direct, at Γ. On this structure r²SCAN's gap is 6.00 eV, and direct."]}, "run_times": {"this_calculation": ["r²SCAN single point, 4 runs (8 atoms): from 2 s (50 k-points) to 8 s (432 k-points) on 4 vCPUs, summing to 22 s.", "r²SCAN relaxation (8 atoms, 100 k-points, 6 steps): 7 s on 4 vCPUs (AMD EPYC).", "PBE0 relaxation (8 atoms, 50 k-points, 5 steps): 27 s on 16 vCPUs (AMD EPYC).", "r²SCAN single point with band energies, 2 runs (8 atoms, 98 k-points): 2 s (bands at 3 k-points) and 6 s (bands at 65 k-points) on 4 vCPUs.", "PBE0 single point (8 atoms, 4×4×4 k-mesh): 4 s on 16 vCPUs (AMD EPYC).", "Together these used 11 vCPU-minutes."]}}